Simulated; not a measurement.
{"fragment": "HCO", "formula": "CHO", "covered_by": "C6H6*, 2 in the cell, or 1.2 a nm²", "abbreviations": {"C6H6": "benzene, C6H6"}, "face": "Mo(321)", "about": "Part of a network of reactions for the thermal atomic layer deposition of Mo on itself. The slab was cut from the crystal at rev-vdW-DF2's lattice (a = 3.149 Å), and is 8.2 Å thick, with its lowest 45% of atoms held. It has narrow (110) terraces, between close-packed steps. In rev-vdW-DF2's tests of this slab with Cl, CO and an adatom, a finer k-mesh than the energies' moved an energy of adsorption by up to 0.02 eV (0.9%), a wider cell (where the site was the same) by 0.010 eV (0.5%), and more held layers by 0.007 eV (0.4%), where the percentages are of those energies' mean size.", "method": "Plane-wave PAW DFT in our DFT code. rev-vdW-DF2 made the structures and vibrations, from starts that learned potentials proposed, and r²SCAN+rVV10, optB88-vdW and RPBE are single points on those structures. optB88-vdW is close kin to rev-vdW-DF2, so their agreement shows little. RPBE has no dispersion, so it binds large fragments too weakly, to the slab and to each other. A star marks what is adsorbed. Energies are electronic, with no zero-point energy unless they say so. PET-MAD ran with D3 dispersion. The slab is Mo99, with its lowest 45 atoms held, in a cell of 1.67 nm² by 25 Å, with a dipole correction. Its k-mesh is 2×2 shifted for structures and 2×2 shifted for energies, which are extrapolated from a Gaussian smearing of 0.2 eV. Each energy had a search for lower electronic states. rev-vdW-DF2's also tested for a magnet, and the other methods have spin only where it found one. In a bond or a structure the slab's atoms are marked (s) and the layer's (l), and z is from the slab's highest atom under the layer alone. Atoms count as bonded within 1.22 times the sum of their covalent radii plus 0.1 Å, and hollows of different stacking aren't told apart. Wavenumbers are with the slab held still, so by the reduced mass the stretch of a bond to one of its atoms is too low, by up to about half where that atom is much the lighter. The layer is held still too, so the stretch of a heavy atom's bond to one of its light atoms can be several times too low. The layer's copies are spectators, and whatever the equation names is added to them. Every structure has that same count, which stay whole on the slab but are arranged anew, and its energy is taken against the layer alone, as its own search arranged it, which needn't be the lowest way. What is added can squeeze the spectators into the rest of a small cell, which can cost more than on a wide face at this coverage. Only a metal atom that is added, bare or in a complex, may bond to spectators, and not if one of its ligands is their like. Any other bond to one counts as another species, and so as another step. Whether such a layer would form, or last at a process's temperature, isn't tested here.", "the_layer_alone_in_rev-vdW-DF2": {"copies_by_their_bonds": {"C to 1 Mo (×2); C to 2 Mo (×4)": 2}}, "known_errors": ["Against 9 binding energies of H, O and small molecules on Ru, Rh and Ir, derived from measurements, the mean absolute error was 0.33 eV (29% of the mean size) in rev-vdW-DF2, 0.49 (43%) in r²SCAN+rVV10, 0.33 (29%) in optB88-vdW and 0.29 (25%) in RPBE. In rev-vdW-DF2, all of them were too strong. RPBE's error is mostly that of NH₃ and two alkanes, which it binds too weakly or not at all. In rev-vdW-DF2, 7 differences between them of over 0.2 eV (0.61 on average) were 25% off, and 100% had the right sign. So rev-vdW-DF2 missed our pass mark (0.2 eV and 25%, with differences under 50% off and 85% right in sign). Trends between faces are barely tested. No measured case had a halogen, a precursor or a large ligand, or was on Mo or a compound.", "That check is of clean faces. Among spectators only two values were checked, water's binding among O on Ru and CO's barrier to burning among O on Rh (with 0.44 of a layer, against the measured 0.5), and the mean absolute error was 0.18 eV (20% of the mean size) in rev-vdW-DF2, 0.33 (37%) in r²SCAN+rVV10, 0.18 (21%) in optB88-vdW and 0.27 (30%) in RPBE. These are too few for a pass.", "A lower arrangement may exist. A fragment that is no step's reactant has seldom had such a start.", "Of 161 random states and tops on covered faces, a search twice as long from another seed found one lower by over 0.1 eV for 29 (18%), by 1.12 eV at most, and only a higher one for 25. It found one for 1 of the 2 that had none.", "In 14 random cases with no spin in the narrower cells, VASP's r²SCAN+rVV10 gave the saddles' heights over their two ends within 0.008 eV of this program's on average (1.0% of their mean size), and 0.04 eV at worst."], "search": "The learned potential PET-MAD relaxed 65 starts, and then 32 changes to the lowest. Some were set aside, as it bonded to a spectator (6 starts); a spectator broke up (1 start). Another learned potential relaxed the lowest again. DFT relaxed 4 of the proposed structures.", "reaction": "CH4(g) + H2O(g) → HCO* + 2.5 H2(g)", "its_energy_eV": {"covered": {"rev-vdW-DF2": 0.18, "r²SCAN+rVV10": 0.22, "optB88-vdW": 0.15, "RPBE": 0.89, "range": "0.74 eV, 206% of their mean size (0.07 eV without RPBE)", "signs": "agree"}, "clean": {"rev-vdW-DF2": 0.19, "r²SCAN+rVV10": 0.21, "optB88-vdW": 0.16, "RPBE": 0.89}}, "rise_from_the_clean_face_eV": {"rev-vdW-DF2": 0.0, "r²SCAN+rVV10": 0.0, "optB88-vdW": -0.01, "RPBE": 0.01, "range": "0.02 eV, of values near zero (0.01 eV without RPBE)", "signs": "too near zero to tell"}, "in_rev-vdW-DF2": {"bonded": "C to 3 Mo; O to 2 Mo", "bonded_on_the_clean_face": "C to 3 Mo; O to 2 Mo", "bonds_to_the_slab_Å": {"C1–Mo(s)": [2.12, 2.31, 2.51], "O3–Mo(s)": [2.09, 2.13]}, "own_bonds_Å": {"C1–H2": 1.1, "C1–O3": 1.44}, "bader_charge_e": -1.2, "bader_charges_e": {"C1": -0.19, "H2": 0.04, "O3": -1.05}, "work_function_eV": {"the_layer_alone": 3.82, "with_it": 3.85}, "wavenumbers_cm-1": "139 284 321 413 473 614 820 1154 2919", "to_the_nearest_spectators_Å": ["H2–H(l) 3.39", "H2–H(l) 3.92"], "structure_Å": "C1 0.00 0.00 0.94; H2 0.63 -0.32 1.78; O3 -1.01 0.92 1.40; Mo(s) -0.53 -1.08 -0.81; Mo(s) 1.76 0.44 -0.80; Mo(s) -0.07 2.09 -0.05; Mo(s) -2.57 0.64 -0.03; H(l) 3.39 1.65 2.02; H(l) 3.84 -2.41 2.61"}, "notes": ["Some of the clean face's values are from a cell of another width."], "run_times": ["a search for a fragment's layers with the learned potential PET-MAD (207 atoms): 6,317 s on 16 vCPUs (AMD EPYC).", "anneals by molecular dynamics, and relaxations with a learned potential, and not DFT (123 atoms): 147 s on one shared H100.", "relaxations with a learned potential, and not DFT, 2 runs (123 to 126 atoms): 2 s each on one shared H100.", "rev-vdW-DF2 relaxation of a slab in our DFT code, 9 runs (123 to 126 atoms): 201 to 451 s each on 16 vCPUs (AMD EPYC, Intel Xeon).", "rev-vdW-DF2 single point on a slab in our DFT code, with a search for lower electronic states, 4 runs (123 to 126 atoms): 87 to 1,463 s each on 16 vCPUs (AMD EPYC, Intel Xeon).", "a search for a fragment's poses with the learned potential PET-MAD (102 atoms): 232 s on 16 vCPUs (AMD EPYC).", "a search for a fragment's poses among spectators with the learned potential PET-MAD (126 atoms): 330 s on 16 vCPUs (Intel Xeon).", "r²SCAN+rVV10 single point on a slab in our DFT code, with a search for lower electronic states, 2 runs (123 to 126 atoms): 324 to 566 s each on 16 vCPUs (Intel Xeon).", "optB88-vdW single point on a slab in our DFT code, with a search for lower electronic states, 2 runs (123 to 126 atoms): 108 to 144 s each on 16 vCPUs (Intel Xeon).", "RPBE single point on a slab in our DFT code, with a search for lower electronic states, 2 runs (123 to 126 atoms): 43 to 167 s each on 16 vCPUs (AMD EPYC, Intel Xeon).", "rev-vdW-DF2 force constants of an adsorbate by finite differences in our DFT code (126 atoms): 1,354 s on 16 vCPUs (Intel Xeon)."]}